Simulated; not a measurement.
{"formula": "AgCu3F6", "space_group": "C2/m", "property": "shifts of the vibrations at Γ with pressure", "method": {"name": "harmonic modes at Γ, from force constants by displacements in r²SCAN, in cells with 2% less and more volume, with the shape and atoms relaxed, in the same magnetic order", "program": "The DFT code, with our own scripts for the modes and their slopes", "known_error": "In our only test on a metal, Sb, the slope was nearly twice the measured one, while in 14 insulators without moments, half of 62 measured slopes, all under 10 cm⁻¹ per GPa, were met within 0.4."}, "notes": ["A Grüneisen parameter is −d ln ν/d ln V, and a slope is that times the frequency over the bulk modulus, both at zero pressure and 0 K.", "Under 50 cm⁻¹ neither a Grüneisen parameter nor a slope counts as a value, since a small error in the forces can change them much.", "In our tests, two codes' Grüneisen parameters differed by up to 0.15 for lines above 170 cm⁻¹, and mostly by up to 0.4 for those from 90 to 150, and none under 90 was compared. For a line near 90 cm⁻¹ that pressure softens fast, they were −5.9 and −4.4.", "In our tests on 20 non-magnetic metals in r²SCAN, 1.5 times the k-points along each axis changed the highest line's Grüneisen parameter by 3% or less in 18, and by 10 and 14% in the other two.", "The cell's angles change too, so the axes' changes needn't add up to the volume's.", "The k-points can move a metal's low modes far: in our tests a denser mesh raised one by half in one metal, and made a large imaginary one real in another.", "The remaining notes are on the crystal's structure and ground state.", "Without a U, r²SCAN can turn an insulating oxide or halide with moments into a metal.", "r²SCAN can give a metal moments that are too large, or that the real one lacks, and can choose the wrong order."], "caution": "Some of these results are doubtful; see the notes after them.", "values": {"highest_mode_slope_cm-1_per_GPa": 11.0, "highest_mode_gruneisen_parameter": 1.11, "least_gruneisen_parameter_of_modes_from_50_cm-1": -1.5, "modes": [{"frequency_cm-1": 50, "symmetry": "Bu", "allowed_in": "infrared", "gruneisen_parameter": null, "slope_cm-1_per_GPa": null, "kinetic_energy_and_motion": "Ag 72%, Cu 20%"}, {"frequency_cm-1": 68, "symmetry": "Au", "allowed_in": "infrared", "gruneisen_parameter": -0.3, "slope_cm-1_per_GPa": -0.4, "kinetic_energy_and_motion": "Cu 59%, F 40%"}, {"frequency_cm-1": 76, "symmetry": "Au", "allowed_in": "infrared", "gruneisen_parameter": 0.7, "slope_cm-1_per_GPa": 1.1, "kinetic_energy_and_motion": "Ag 62%, Cu 27%"}, {"frequency_cm-1": 84, "symmetry": "Bu", "allowed_in": "infrared", "gruneisen_parameter": 0.6, "slope_cm-1_per_GPa": 1.1, "kinetic_energy_and_motion": "Ag 42%, Cu 42%, F 17%"}, {"frequency_cm-1": 108, "symmetry": "Bu", "allowed_in": "infrared", "gruneisen_parameter": -0.3, "slope_cm-1_per_GPa": -0.6, "kinetic_energy_and_motion": "Cu 87%"}, {"frequency_cm-1": 110, "symmetry": "Ag", "allowed_in": "Raman", "gruneisen_parameter": -0.7, "slope_cm-1_per_GPa": -1.5, "kinetic_energy_and_motion": "F 100%"}, {"frequency_cm-1": 111, "symmetry": "Bg", "allowed_in": "Raman", "gruneisen_parameter": -1.1, "slope_cm-1_per_GPa": -2.5, "kinetic_energy_and_motion": "F 100%"}, {"frequency_cm-1": 129, "symmetry": "Au", "allowed_in": "infrared", "gruneisen_parameter": 0.2, "slope_cm-1_per_GPa": 0.7, "kinetic_energy_and_motion": "Cu 79%, F 18%"}, {"frequency_cm-1": 143, "symmetry": "Au", "allowed_in": "infrared", "gruneisen_parameter": 2.2, "slope_cm-1_per_GPa": 6.3, "kinetic_energy_and_motion": "F 48%, Cu 46%"}, {"frequency_cm-1": 145, "symmetry": "Ag", "allowed_in": "Raman", "gruneisen_parameter": -1.5, "slope_cm-1_per_GPa": -4.3, "kinetic_energy_and_motion": "F 100%"}, {"frequency_cm-1": 152, "symmetry": "Bu", "allowed_in": "infrared", "gruneisen_parameter": 0.5, "slope_cm-1_per_GPa": 1.4, "kinetic_energy_and_motion": "F 60%, Cu 40%"}, {"frequency_cm-1": 162, "symmetry": "Bg", "allowed_in": "Raman", "gruneisen_parameter": -0.2, "slope_cm-1_per_GPa": -0.6, "kinetic_energy_and_motion": "F 100%"}, {"frequency_cm-1": 177, "symmetry": "Ag", "allowed_in": "Raman", "gruneisen_parameter": 0.69, "slope_cm-1_per_GPa": 2.5, "kinetic_energy_and_motion": "F 100%"}, {"frequency_cm-1": 184, "symmetry": "Bu", "allowed_in": "infrared", "gruneisen_parameter": 0.19, "slope_cm-1_per_GPa": 0.7, "kinetic_energy_and_motion": "F 60%, Cu 28%"}, {"frequency_cm-1": 190, "symmetry": "Au", "allowed_in": "infrared", "gruneisen_parameter": -0.57, "slope_cm-1_per_GPa": -2.2, "kinetic_energy_and_motion": "F 65%, Cu 34%"}, {"frequency_cm-1": 196, "symmetry": "Bu", "allowed_in": "infrared", "gruneisen_parameter": 1.05, "slope_cm-1_per_GPa": 4.2, "kinetic_energy_and_motion": "F 80%"}, {"frequency_cm-1": 256, "symmetry": "Bu", "allowed_in": "infrared", "gruneisen_parameter": 0.26, "slope_cm-1_per_GPa": 1.4, "kinetic_energy_and_motion": "F 59%, Cu 40%"}, {"frequency_cm-1": 267, "symmetry": "Bg", "allowed_in": "Raman", "gruneisen_parameter": 0.84, "slope_cm-1_per_GPa": 4.5, "kinetic_energy_and_motion": "F 100%; stretches Cu–F"}, {"frequency_cm-1": 297, "symmetry": "Bu", "allowed_in": "infrared", "gruneisen_parameter": -0.01, "slope_cm-1_per_GPa": 0.0, "kinetic_energy_and_motion": "Cu 58%, F 42%; stretches Cu–F"}, {"frequency_cm-1": 305, "symmetry": "Au", "allowed_in": "infrared", "gruneisen_parameter": 0.32, "slope_cm-1_per_GPa": 2.0, "kinetic_energy_and_motion": "Cu 71%, F 29%; stretches Cu–F"}, {"frequency_cm-1": 320, "symmetry": "Bu", "allowed_in": "infrared", "gruneisen_parameter": 0.8, "slope_cm-1_per_GPa": 5.2, "kinetic_energy_and_motion": "Cu 63%, F 37%; stretches Cu–F"}, {"frequency_cm-1": 322, "symmetry": "Ag", "allowed_in": "Raman", "gruneisen_parameter": 0.61, "slope_cm-1_per_GPa": 4.0, "kinetic_energy_and_motion": "F 100%"}, {"frequency_cm-1": 356, "symmetry": "Ag", "allowed_in": "Raman", "gruneisen_parameter": 0.49, "slope_cm-1_per_GPa": 3.5, "kinetic_energy_and_motion": "F 100%; stretches Cu–F"}, {"frequency_cm-1": 366, "symmetry": "Bg", "allowed_in": "Raman", "gruneisen_parameter": 1.24, "slope_cm-1_per_GPa": 9.2, "kinetic_energy_and_motion": "F 100%; stretches Cu–F"}, {"frequency_cm-1": 458, "symmetry": "Bu", "allowed_in": "infrared", "gruneisen_parameter": 0.61, "slope_cm-1_per_GPa": 5.7, "kinetic_energy_and_motion": "F 79%, Cu 21%; stretches Cu–F"}, {"frequency_cm-1": 460, "symmetry": "Au", "allowed_in": "infrared", "gruneisen_parameter": 0.9, "slope_cm-1_per_GPa": 8.4, "kinetic_energy_and_motion": "F 80%, Cu 20%; stretches Cu–F"}, {"frequency_cm-1": 485, "symmetry": "Au", "allowed_in": "infrared", "gruneisen_parameter": 1.11, "slope_cm-1_per_GPa": 11.0, "kinetic_energy_and_motion": "F 82%, Cu 18%; stretches Cu–F"}], "bulk_modulus_GPa": 49, "percent_change_of_axes_for_1_percent_of_volume": {"a": 0.0, "b": 0.01, "c": 0.94}}, "structure": {"cell": {"a": 10.783, "b": 7.244, "c": 3.197, "beta": 92.26}, "sites": [["Ag", "2a", 0, 0, 0], ["Cu", "2b", 0, 0.5, 0], ["Cu", "4f", 0.25, 0.25, 0.5], ["F", "4i", 0.1835, 0, 0.474], ["F", "8j", 0.1204, 0.3075, 0.8974]], "relaxed_in": "r²SCAN", "starting_structure": "a calculated one from the Alexandria database"}, "ground_state": {"method": "r²SCAN", "program": "dft", "energy_above_hull_meV_per_atom": 73, "magnetic_order": "ferromagnetic", "kind_of_order_is_decided_in_this_method": false}, "notes_on_the_results": {"notes": ["If it's really a metal, free electrons largely hide the infrared lines.", "In its harmonic spectrum, by frozen waves, a mode at Γ or on the zone's boundary is too soft, beside the calculation's noise, to be sure of its frequency or that it's real.", "The remaining notes are on the crystal's structure and ground state.", "The crystal's relaxation began in space group Cmmm with 10 atoms in the primitive cell, and didn't keep that symmetry.", "The magnetic order is undecided, since the lowest states are too close to rank with confidence.", "The ground state's Fermi level lies about 0.3 eV above a gap of about 0.6 eV, with 1 electron between them for every 10 atoms."]}, "run_times": {"this_property": ["r²SCAN relaxation in a fixed cell, 9 runs (40 atoms, 192 k-points, spin-polarised): from 3.0 min to 7.9 min (both of those: 4 steps) on 16 vCPUs, summing to 38 min.", "r²SCAN finite-difference Γ-point phonons with their ground state, 2 runs (40 atoms, 192 k-points, spin-polarised): 11 to 12 h each on 16 vCPUs (Intel Xeon).", "r²SCAN finite-difference Γ-point phonons with their ground state (40 atoms, 192 k-points, spin-polarised): 2.9 h on 32 vCPUs (AMD EPYC).", "Together these used 464 vCPU-hours."]}}